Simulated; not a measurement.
{"title": "V dissolved in NbAl₃", "series": ["Guests in NbAl₃, on the Al site", "Guests in NbAl₃, on the Nb site", "V in intermetallic compounds, on a host atom's site"], "method": "Plane-wave PAW DFT in our DFT code, in a neutral periodic cell of the ideal crystal, of fixed size, at 0 K, with no zero-point energy or spin–orbit coupling. The learned potential PET-OMat-S 1.0 proposed starting structures, and gives none of the values. r²SCAN relaxed them with quicker settings: a 2×2×2 k-mesh, a smearing of 0.2 eV, coarser grids, larger cores for a host's late metals, and plane waves that fade out around 390 eV. r²SCAN's energies are single points at those structures, on a 6×6×5 mesh (interpolated from a coarser one) with that cutoff at 390 eV and a search for lower electronic and magnetic states, and are extrapolated from a smearing of 0.1 eV to none. PBEsol, RPBE and optB86b-vdW gave single points on the coarse mesh, with spin only where r²SCAN has moments and with those structures stretched to each one's own lattice, and take r²SCAN's correction for the mesh.", "definitions": "A solution energy is that of putting one guest atom in the crystal, and is positive where that costs energy. The guest comes from body-centred cubic V. A removed host atom goes to a reservoir at either of two limits. Each is where the host meets that pure element (body-centred cubic Nb; face-centred cubic Al) or, if that comes first, where the other element's vacancies cost nothing. Each method has its own limits, which are named as in r²SCAN. These are outer bounds, which ignore antisites, the host's other compounds and any that the guest would form. A relaxation volume is by how much the defect would swell the crystal at a fixed shape (which the bulk modulus also assumes), from the cell's pressure. The strain energy is roughly what that swelling would take off the solution energy, and hasn't been taken off. A route's highest saddle includes the making of any vacancy, and so is its activation energy in equilibrium, along its easiest direction. Routes and sites that aren't listed aren't compared, and may be lower.", "known_errors": "These solution energies haven't been checked against measurements. In compounds, activation energies were on average 51% off the measured ones, and 9 of 10 were too high. That misses our mark for the values. In tests, a final mesh 1.6 times as dense moved 9 solution energies by 0.03 eV on average (0.9% of their size, and 0.06 eV at most). Cells of twice the size moved 15 solution energies by 0.05 eV on average (1.4% of their size, and 0.19 eV at most). VASP in our DFT code's place moved 9 solution energies by 0.01 eV on average (0.3% of their size, and 0.03 eV at most).", "doubts": ["Some of these results are doubtful; see the notes after them."], "host": {"name": "NbAl₃", "structure": "TiAl₃ type", "space_group": "I4/mmm (139)", "r²SCAN lattice constants, Å": [3.835, 3.835, 8.579], "r²SCAN bulk modulus, GPa": 136, "supercell": "108 sites, at least 11.5 Å from their images", "formation energy, eV per atom": {"r²SCAN": -0.48, "PBEsol": -0.42, "RPBE": -0.42, "optB86b-vdW": -0.42}, "r²SCAN mean Bader charges, e": {"Nb": -0.58, "Al": 0.19}, "r²SCAN chemical potentials, in eV from the pure elements'": {"Nb-rich": {"Nb": 0.0, "Al": -0.64}, "Al-rich": {"Nb": -1.93, "Al": 0.0}}}, "sites": {"on the Nb site": {"solution energy, eV": {"against pure Nb": {"r²SCAN": 0.71, "PBEsol": 0.7, "RPBE": 0.64, "optB86b-vdW": 0.67}, "Nb-rich": {"r²SCAN": 0.71, "PBEsol": 0.7, "RPBE": 0.64, "optB86b-vdW": 0.67}, "Al-rich": {"r²SCAN": -1.22, "PBEsol": -1.0, "RPBE": -1.03, "optB86b-vdW": -1.01}}, "agreement": "r²SCAN, PBEsol, RPBE and optB86b-vdW put its value against pure Nb from 0.64 to 0.71 eV, a spread of 10% of r²SCAN's value.", "in r²SCAN": {"guest's nearest atoms' distances, Å": {"Al": [2.67, 2.67, 2.67, 2.67, 2.85, 2.85, 2.85, 2.85, 2.85, 2.85, 2.85, 2.85]}, "guest's Bader charge, e": 0.1, "guest's Bader volume, Å³": 14.8, "guest's moment, μB": 0.0, "relaxation volume, Å³": -4.8, "those distances in the perfect crystal, Å": {"Al": [2.71, 2.71, 2.71, 2.71, 2.88, 2.88, 2.88, 2.88, 2.88, 2.88, 2.88, 2.88]}, "guest's distance from the site, Å": 0.0, "largest move of a host atom, Å": 0.05, "strain energy of the fixed cell, eV": 0.01, "atoms around the guest (x y z from it, Å)": "Al -1.89 1.89 0.00; Al 1.89 1.89 0.00; Al 1.89 -1.89 0.00; Al -1.89 -1.89 0.00; Al 0.00 -1.90 2.12; Al 1.90 0.00 2.12; Al -1.90 0.00 2.12; Al 0.00 -1.90 -2.12; Al 0.00 1.90 2.12; Al -1.90 0.00 -2.13; Al 1.90 0.00 -2.13; Al 0.00 1.90 -2.13"}}, "on the Al site": {"solution energy, eV": {"against pure Al": {"r²SCAN": 1.22, "PBEsol": 1.41, "RPBE": 1.25, "optB86b-vdW": 1.36}, "Nb-rich": {"r²SCAN": 0.58, "PBEsol": 0.85, "RPBE": 0.69, "optB86b-vdW": 0.8}, "Al-rich": {"r²SCAN": 1.22, "PBEsol": 1.41, "RPBE": 1.25, "optB86b-vdW": 1.36}}, "agreement": "r²SCAN, PBEsol, RPBE and optB86b-vdW put its value against pure Al from 1.22 to 1.41 eV, a spread of 16% of r²SCAN's value.", "in r²SCAN": {"guest's nearest atoms' distances, Å": {"Nb": [2.74, 2.74, 2.74, 2.74], "Al": [2.85, 2.85, 2.85, 2.85, 2.85, 2.85, 2.85, 2.85]}, "guest's Bader charge, e": 0.46, "guest's Bader volume, Å³": 13.1, "guest's moment, μB": 1.2, "relaxation volume, Å³": 0.7, "those distances in the perfect crystal, Å": {"Nb": [2.71, 2.71, 2.71, 2.71], "Al": [2.88, 2.88, 2.88, 2.88, 2.88, 2.88, 2.88, 2.88]}, "guest's distance from the site, Å": 0.0, "largest move of a host atom, Å": 0.03, "strain energy of the fixed cell, eV": 0.0, "atoms around the guest (x y z from it, Å)": "Nb -1.93 1.94 0.00; Nb -1.93 -1.94 0.00; Nb 1.94 1.93 0.00; Nb 1.94 -1.93 0.00; Al -1.91 0.00 2.12; Al 0.00 -1.91 2.12; Al 0.00 1.91 2.12; Al -1.91 0.00 -2.12; Al 0.00 1.91 -2.12; Al 0.00 -1.91 -2.12; Al 1.91 0.00 2.12; Al 1.91 0.00 -2.12", "each Wyckoff site's energy over the lowest, with the quicker settings, eV": [["2b", 0.0], ["4d", 0.23]]}}}, "compared": {"Nb-rich": {"lowest of these sites": {"r²SCAN": "Al site", "PBEsol": "Nb site", "RPBE": "Nb site", "optB86b-vdW": "Nb site"}, "each route's highest saddle over the guest on its lowest site, eV": {"by Al vacancies": {"r²SCAN": 2.9, "PBEsol": 2.73, "RPBE": 2.43, "optB86b-vdW": 2.59}}}, "Al-rich": {"lowest of these sites": {"r²SCAN": "Nb site", "PBEsol": "Nb site", "RPBE": "Nb site", "optB86b-vdW": "Nb site"}, "each route's highest saddle over the guest on its lowest site, eV": {"by Al vacancies": {"r²SCAN": 5.98, "PBEsol": 5.56, "RPBE": 5.22, "optB86b-vdW": 5.39}}}}, "notes_on_the_results": {"doubts": ["The route by Al vacancies has doubts, which its own record lists."]}, "run_times": ["r²SCAN relaxation of the perfect supercell, in our DFT code (108 atoms): 38 s on 16 vCPUs (AMD EPYC).", "r²SCAN single points at the full cutoff, on the fine mesh with a search for lower electronic states, and on the coarse mesh, in our DFT code, 3 runs (108 atoms): 25 to 32 s each on one H100.", "single points in PBEsol, RPBE, optB86b-vdW, in our DFT code, 3 runs (108 atoms): 12 to 22 s each on one H100.", "relaxations of a reference crystal or molecule in each functional, in our DFT code, 8 runs (1 to 4 atoms): 5 to 50 s each on 8 vCPUs (AMD EPYC, Intel Xeon).", "a search for single sites' forms with the learned potential PET-OMat-S 1.0, which only proposes structures, 2 runs (108 atoms): 39 to 60 s each on 4 vCPUs (AMD EPYC).", "r²SCAN relaxations of one site, in our DFT code, 2 runs (108 atoms): 180 to 360 s each on 8 vCPUs (AMD EPYC 9755)."]}